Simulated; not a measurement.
{"formula": "LaRu2Ga3", "space_group": "P6/mmm", "property": "Mössbauer parameters", "of": {"nucleus": "99Ru"}, "method": {"name": "r²SCAN", "program": "dft", "known_error": "In our tests its isomer shifts missed 11 measured ones by 0.06 mm/s on average, of a range of 1.9."}, "notes": ["The parameters are for atoms at rest. Velocities are for the γ ray of 89.4 keV. The coupling is eQVzz, for the excited level's tabulated quadrupole moment Q of +231 mb (Stone, IAEA, INDC(NDS)-0833, 2021).", "The hyperfine field rests on the calculated magnetic order, leaves out its orbital and dipolar parts, which can be as large, and isn't given as a value. In our tests on two oxides, with parallel spins, it was 0.9 and 2.9 times the measured one.", "The isomer shift is against Ru metal, from the density at the nucleus by a straight line that is fitted to the measured shifts of 11 sites. Four of those are complex ions, which we calculated in salts of our own choice. We haven't compared this nucleus's calculated couplings with measured ones.", "The gradients are those of the magnetic state, whose order, uneven filling of the orbitals or slight distortion can give a site a gradient or an asymmetry that the structure's symmetry forbids."], "caution": "Some of these results are doubtful; see the notes after them.", "structure": {"cell": {"a": 5.519, "c": 4.066}, "sites": [["La", "1a", 0, 0, 0], ["Ru", "2c", "1/3", "2/3", 0], ["Ga", "3g", 0.5, 0, 0.5]], "relaxed_in": "r²SCAN", "starting_structure": "a calculated one from the Alexandria database"}, "values": {"sites": {"Ru": {"isomer_shift_mm_per_s": -0.5, "quadrupole_coupling_mm_per_s": 0.16, "Vzz_1e21_V_per_m2": 2.1, "asymmetry": 0, "Vzz_axis": "along c", "contact_hyperfine_field_T": null}}}, "ground_state": {"method": "r²SCAN", "program": "dft", "energy_above_hull_meV_per_atom": 81, "magnetic_order": "antiferromagnetic", "kind_of_order_is_decided_in_this_method": false}, "notes_on_the_results": {"notes": ["At Ru, a coarser mesh of k-points changes the quadrupole coupling by 0.04 mm/s.", "At Ru the calculation gives a contact hyperfine field of size 0.4 T.", "By Löwdin's projections, Ru's d orbitals hold 7.49 electrons, and dxy + dx²−y² − (dxz + dyz)/2 − dz² is +0.07, with z along the axis of Vzz. These counts move charge from anions to cations, so they compare only between sites with like neighbours, and to about 0.03 electron. A positive imbalance makes Vzz more positive, but uneven p orbitals, which aren't counted, often outweigh it.", "The remaining notes are on the crystal's structure and ground state.", "The crystal lies 81 meV per atom above another structure of this formula, one from Alexandria in space group Cmcm.", "The magnetic order is undecided, since the lowest states are too close to rank with confidence. DFT often gives a metal weak moments that the real one lacks, so this one's may not be real."]}, "run_times": {"this_property": ["r²SCAN single point with electric field gradients, 2 runs (24 atoms, spin-polarised): 38 s (243 k-points) and 1.7 min (576 k-points) on 16 vCPUs (Intel Xeon).", "r²SCAN single point (24 atoms, 243 k-points, spin-polarised): 45 s on 16 vCPUs (Intel Xeon).", "Together these used 50 vCPU-minutes."]}}